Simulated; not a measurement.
{"formula": "HfZrTa4", "space_group": "F-43m", "property": "orbital make-up of the electronic states", "method": {"name": "r²SCAN, with Löwdin's projections of the states", "program": "our DFT code", "known_error": "In our tests on 61 crystals, our DFT code and VASP agreed within 0.05 eV on a centre and 1 point on a share nine times in ten, but another choice of orbitals often changes a share by 10 to 60% of itself, and typically moves a centre by 0.1 eV, or by 0.3 for an early metal's d and 0.7 for a metal's p."}, "notes": ["Our DFT code projects the states on free atoms' orbitals, made orthogonal by Löwdin's method, and our own script averages over energy, so counts and shares are approximate.", "A shell's centre is the mean energy of the middle 80% of its filled states, over all its element's atoms, and its marks are the means around their 10% and 90% points. Its count includes its share of the bonds, so a formally empty shell has one too.", "Energies are from the Fermi level, and states are counted down to −17 eV. A shell may have gaps between its marks, so its centre is a mean and needn't be a level. Weight in a distant band can pull a mark far out, and the centre too.", "Densities of states are of both spins, and are converged to about 5%, except beside narrow peaks and in dips. Those at the Fermi level are averaged over about 0.1 eV, so beside a steep edge they take in its tail.", "The rest of the states lies in shells that aren't named, such as most elements' outer s, or in no orbital, as between the atoms. Most metals' empty p shells aren't projected on, so their neighbours' counts and shares take in part of that weight.", "These states are calculated without spin–orbit coupling, which would split Hf 5d and Ta 5d."], "caution": "The crystal's structure or ground state is in some doubt; see the notes after the results.", "structure": {"cell": {"a": 7.838}, "sites": [["Hf", "4a", 0, 0, 0], ["Zr", "4c", 0.25, 0.25, 0.25], ["Ta", "16e", 0.625, 0.625, 0.625]], "relaxed_in": "r²SCAN", "starting_structure": "a calculated one from the Alexandria database"}, "values": {"filled_shells": {"Hf 5d": {"electrons_per_atom": 2.8, "centre_eV": -1.13, "lower_mark_eV": -3.3, "upper_mark_eV": -0.1}, "Zr 4d": {"electrons_per_atom": 2.9, "centre_eV": -1.09, "lower_mark_eV": -3.3, "upper_mark_eV": -0.1}, "Ta 5d": {"electrons_per_atom": 4.1, "centre_eV": -1.43, "lower_mark_eV": -3.4, "upper_mark_eV": -0.2}}, "states_at_the_fermi_level_per_eV_per_atom": 1.89, "mean_states_per_eV_per_atom_in_ranges_from_the_fermi_level": {"−1.5 to 0 eV": 1.65, "−0.3 to 0 eV": 2.32, "0 to 0.3 eV": 1.41, "0 to 1.5 eV": 0.57}, "shares_at_the_fermi_level_percent": {"Ta 5d": 50, "Hf 5d": 18, "Zr 4d": 18, "the rest": 14}, "states_at_the_fermi_level_per_eV_per_atom_of_its_element": {"Hf 5d": 2.09, "Zr 4d": 2.02, "Ta 5d": 1.43}}, "ground_state": {"method": "r²SCAN", "program": "our DFT code", "energy_above_hull_meV_per_atom": 108, "magnetic_order": "ferromagnetic"}, "notes_on_the_results": {"notes": ["Within 1.5 eV of the Fermi level the density of states, per eV and atom and averaged over about 0.1 eV, is highest (2.47) at −0.30 eV. It stays above half of that from −0.97 to +0.23 eV. Within 1.5 eV of the Fermi level it is lowest (0.18) at +0.70 eV.", "The remaining notes are on the crystal's structure and ground state.", "Another structure of this formula, one from our own calculations in space group P-3m1, lies 34 meV per atom below the crystal.", "DFT often gives a metal weak moments that the real one lacks, so this one's may not be real."]}, "run_times": {"this_property": ["Our DFT code, r²SCAN single point with density of states (6 atoms, 8×8×8 k-mesh, 15×15×15 k-mesh for the density of states, spin-polarised): 27 s on 16 vCPUs (AMD EPYC)."]}}